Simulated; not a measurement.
{"series": "HCl* → Cl* + H* on RuAl(100)", "what_changes": "the layer that covers the face", "about": "These values are gathered from the members' own records, and the series may have further members that aren't given here. A pair of members is compared in the methods that have both. The methods disagree on it if two put it in opposite orders, each by more than any stated margin, and it's otherwise too close to tell if one is within that margin. Signs are counted likewise. A percentage is null where the mean size is within the margin. Agreement between methods doesn't show that they're right.", "quantities": [{"quantity": "the top above the free molecule, in eV", "methods_and_checks": ["Plane-wave PAW DFT. rev-vdW-DF2 made the structures and vibrations, from starts that learned potentials proposed, and r²SCAN+rVV10, optB88-vdW and RPBE are single points on those structures. optB88-vdW is close kin to rev-vdW-DF2, so their agreement shows little. RPBE has no dispersion, so it binds large fragments too weakly, to the slab and to each other. A star marks what is adsorbed. Energies are electronic, with no zero-point energy unless they say so. PET-MAD ran with D3 dispersion. A covered cell keeps its whole layer, and no barrier to getting through that is counted. Against 15 barriers of small molecules on Ru, Rh, Ir and NiAl, derived from measurements (three are those of functionals that match molecular beams, one of them RPBE), the mean absolute error was 0.41 eV (46% of the mean size) in rev-vdW-DF2, 0.50 (55%) in r²SCAN+rVV10, 0.35 (39%) in optB88-vdW and 0.16 (18%) in RPBE. On average rev-vdW-DF2 put the 7 from the gas 0.56 eV (77%) too low, the 5 splittings on the surface 0.29 eV (31%) too low and the 3 recombinations 0.28 eV (22%) too high. In rev-vdW-DF2, 29 differences between them of over 0.2 eV (0.87 on average) were 58% off, and 86% had the right sign. So rev-vdW-DF2 missed our pass mark (0.2 eV and 25%, with differences under 50% off and 85% right in sign). RPBE met it. Trends between faces are barely tested. No measured case had a halogen, a precursor or a large ligand, or was on Mo or a silicide. That check is of clean faces. Among spectators only two values were checked, water's binding among O on Ru and CO's barrier to burning among O on Rh (with 0.44 of a layer, against the measured 0.5), and the mean absolute error was 0.18 eV (20% of the mean size) in rev-vdW-DF2, 0.33 (37%) in r²SCAN+rVV10, 0.18 (21%) in optB88-vdW and 0.27 (30%) in RPBE. These are too few for a pass."], "members": [{"member": "none", "note": "In DFT a rough band between a minimum of the reactants and one of the products showed no saddle above both, so the top is the highest minimum on it.", "rev-vdW-DF2": -0.14, "r²SCAN+rVV10": -0.15, "optB88-vdW": -0.18, "RPBE": 0.03}, {"member": "Cl*, 6 in the cell, or 5.6 a nm²", "note": "Its own record lists doubts.", "rev-vdW-DF2": -0.37, "r²SCAN+rVV10": -0.43, "optB88-vdW": -0.38, "RPBE": 0.16}], "agreement": {"margin": 0.05, "all methods but RPBE": {"on_each_member's_sign": {"agree": 2, "disagree": 0}, "on_each_pair's_order": {"agree": 1, "disagree": 0}}, "all methods": {"on_each_member's_sign": {"agree": 0, "disagree": 1, "too_close_to_tell": 1}, "on_each_pair's_order": {"agree": 0, "disagree": 1}}, "r²SCAN+rVV10 against rev-vdW-DF2": {"on_each_member's_sign": {"agree": 2, "disagree": 0}, "on_each_pair's_order": {"agree": 1, "disagree": 0}, "mean_difference": -0.035, "mean_absolute_difference_as_percent_of_the_mean_size": 13.7, "mean_absolute_difference_in_changes_between_members_as_percent_of_their_mean_size": 21.7}, "optB88-vdW against rev-vdW-DF2": {"on_each_member's_sign": {"agree": 2, "disagree": 0}, "on_each_pair's_order": {"agree": 1, "disagree": 0}, "mean_difference": -0.025, "mean_absolute_difference_as_percent_of_the_mean_size": 9.8, "mean_absolute_difference_in_changes_between_members_as_percent_of_their_mean_size": 13.0}, "RPBE against rev-vdW-DF2": {"on_each_member's_sign": {"agree": 0, "disagree": 1, "too_close_to_tell": 1}, "on_each_pair's_order": {"agree": 0, "disagree": 1}, "mean_difference": 0.35, "mean_absolute_difference_as_percent_of_the_mean_size": 137.3, "mean_absolute_difference_in_changes_between_members_as_percent_of_their_mean_size": 156.5}}}]}